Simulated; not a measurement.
{"formula": "In2Sn2S5", "space_group": "C2/m", "property": "lattice thermal conductivity", "of": {"temperature_K": 600}, "method": {"name": "the phonons' Boltzmann equation with three-phonon, four-phonon and isotope scattering, and wave-like tunnelling between branches, on forces from r²SCAN+rVV10", "program": "The DFT code, phono3py 4.13 and FourPhonon 1.3, with our own scripts for the force constants", "known_error": "In our tests near 300 K, some in PBEsol, crystals that were too anharmonic for this method or had imaginary modes came out at 0.3 to 4 times the measured value."}, "notes": ["The crystal is taken as perfectly ordered, and any mixing of its elements on one kind of site, as in a solid solution, would usually lower the conductivity, and greatly if their masses differ widely.", "Wavevectors q are in the reciprocal axes of the conventional cell.", "The values leave out spin–orbit coupling."], "caution": "Some of these results are doubtful; see the notes after them.", "structure": {"cell": {"a": 17.061, "b": 4.065, "c": 6.538, "beta": 96.12}, "sites": [["In", "4i", 0.1412, 0, 0.8843], ["Sn", "4i", 0.441, 0, 0.672], ["S", "2a", 0, 0, 0], ["S", "4i", 0.1431, 0, 0.516], ["S", "4i", 0.3213, 0, 0.9053]], "relaxed_in": "r²SCAN+rVV10", "starting_structure": "a calculated one from the Alexandria database"}, "values": {"conductivity_W_per_m_K": null}, "ground_state": {"method": "r²SCAN+rVV10", "program": "dft", "energy_above_hull_meV_per_atom": 85, "magnetic_order": "none"}, "notes_on_the_results": {"notes": ["The conductivity isn't settled, since at 600 K the calculated widths of its phonons are on average 39.0% of their frequencies, counting none as over 100%, and we trust this perturbation theory only up to 8%. Without four-phonon scattering, whose calculated rates are unsure once they are so high, the mean width would be 16.5%. The fitted force constants give no imaginary phonon.", "Much of the heat would pass by tunnelling between modes, which this method overestimates in a crystal of weakly bound layers, chains or molecules. The solution itself came to 0.40 W/(m K), as a mean over directions. That and the figures below may be far off, and count as no values. In our tests, crystals that were too anharmonic mostly came out at 0.4 to 0.9 times their measured conductivities, but CuI at 4 times. The force constants were fitted to the forces in 158 randomly displaced supercells, without the long-range forces of Born charges, for which the crystal's gap in r²SCAN+rVV10 is too narrow.", "By direction, the solution came to 0.34 W/(m K) along a, 0.46 along b and 0.42 along c, and its principal values are 0.33, 0.43 and 0.46. The lowest lies 14° from the normal to b and c. The lowest isn't settled, since much of it is tunnelling between modes, which this method overestimates across weakly bound layers or chains.", "The heat capacity is 1.62 MJ/(m³ K). In displacements as large as classical thermal motion's, the cubic forces are 29% of the harmonic ones. The strongest bonds set that figure, which says little of a loosely held atom. Over all the modes, most of which carry little heat, the phonons' widths are on average 39.0% of their frequencies, and would be 16.5% without four-phonon scattering. Four-phonon collisions make 50% of the scattering of those that carry the heat.", "Half of the heat is carried by phonons below 57 cm⁻¹, and nine tenths below 262, in a spectrum that reaches 358 and whose widest gap runs from 145 to 166. Half is carried by free paths of over 0.41 nm, in modes that hold 3.8% of the heat capacity. Half is carried by phonons that are faster than 1.6 km/s, and half by those that live longer than 0.33 ps. These medians follow whichever modes still carry the heat, so more scattering can raise them.", "By frequency, in steps of 50 cm⁻¹ from zero, the shares of the heat are 47, 25, 7, 3, 6, 6 and 6%. By branch, counted from the lowest at each wavevector, the first 6 carry 13, 23, 10, 4, 3 and 2%, and the other 21 together 46%.", "These are the 8 modes with the largest shares of the heat on this mesh of 1,122 wavevectors, each with its number of equivalent wavevectors, its frequency, speed and lifetime, and their joint share: branch 2 at q = (0, 1/17, 1/11), ×4, 14 cm⁻¹, 2.1 km/s, 8.8 ps, 3.5%; branch 2 at q = (0, 0, 1/11), ×2, 10 cm⁻¹, 1.9 km/s, 16 ps, 2.9%; branch 2 at q = (1/3, 0, 0), ×2, 14 cm⁻¹, 1.9 km/s, 7.2 ps, 2.0%; branch 1 at q = (0, 0, 1/11), ×2, 9 cm⁻¹, 2.0 km/s, 9.2 ps, 1.9%; branch 1 at q = (1/3, 0, 0), ×2, 14 cm⁻¹, 1.9 km/s, 5.5 ps, 1.6%; branch 1 at q = (0, 1/17, 1/11), ×4, 14 cm⁻¹, 2.0 km/s, 3.7 ps, 1.3%; branch 1 at q = (0, 1/17, 0), ×2, 9 cm⁻¹, 1.9 km/s, 7.0 ps, 1.3%; branch 2 at q = (0, 1/17, 0), ×2, 10 cm⁻¹, 2.1 km/s, 5.2 ps, 1.2%. The modes nearest Γ also stand for the longer waves that the mesh misses, so their shares, and those of the lowest frequencies, depend on the mesh. The four-phonon rates are sampled at random, so the lifetime and share of a mode that is scattered mostly that way can be far off.", "It would be 40% higher without four-phonon scattering, the same with one isotope of each element, and the same by relaxation times, which treat every collision as resisting the flow. Tunnelling between modes gives 75% of it, or 0.30 W/(m K), which is left out of the shares of the heat above. Our own correction for the longest sound waves, which phono3py's mesh samples poorly, gives 2% of the conductivity. In grains of 100 nm, whose walls scatter every phonon, it is 0.40 W/(m K), or 100% as much. That includes 0.30 W/(m K) of tunnelling, which was calculated again with the walls' scattering added to the modes' widths. Of the heat in those grains, tunnelling aside, half is carried below 61 cm⁻¹ and nine tenths below 263, and the lowest three branches carry 43%. Tunnelling isn't calculated again for the mean values without four-phonon scattering and with one isotope of each element, but is held at 0.30 W/(m K).", "By the fitted force constants, the lowest optical mode at Γ is 40 cm⁻¹, moving the atoms mostly along b, with 87% of its kinetic energy on Sn; and the lowest mode of the waves that double the cell, at q = (1/2, 1/2, 1/2), is 22 cm⁻¹, with 53% of its kinetic energy on Sn, 36% on In and 11% on S. Under 40 cm⁻¹ the fit can be off by tens of cm⁻¹, and can hide a weak instability. A mode can be low because its atoms are heavy, so these shares needn't show which atom is held most loosely.", "At 600 K its phonons are strongly damped. Heat then also shifts their frequencies, which is left out, and can change the value by a third or more.", "Its harmonic spectrum, by frozen waves, leaves it unsettled whether any mode is imaginary. The lowest came out at 7i cm⁻¹ at q = (1/2, 1/2, 1/2).", "The remaining notes are on the crystal's structure and ground state.", "In r²SCAN+rVV10, a gap as narrow as this crystal's is often half the real one, or less."]}, "run_times": {"this_property": ["Drawing of randomly displaced supercells: 2 s on 4 vCPUs (AMD EPYC).", "r²SCAN+rVV10 single point, 162 runs: from 6 s (36 atoms, 18 k-points) to 38 s (45 atoms, 48 k-points) on 16 vCPUs (AMD EPYC), summing to 48 min.", "phono3py and FourPhonon, phonon Boltzmann transport with three-phonon scattering and randomly sampled four-phonon processes, after a fit of force constants to given forces (9 atoms, 1,122 three-phonon q-points): 5.7 min on 16 vCPUs (AMD EPYC).", "Together these used 14 vCPU-hours."]}}